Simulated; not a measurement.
{"fragment": "Mo(PF3)5", "formula": "MoP5F15", "face": "Mo(110)", "about": "Part of a network of reactions for the thermal atomic layer deposition of Mo on itself. The slab was cut from the crystal at rev-vdW-DF2's lattice (a = 3.149 Å), and is 6.7 Å thick, with its lowest 50% of atoms held. In rev-vdW-DF2's tests of this slab with Cl, CO and an adatom, a finer k-mesh than the energies' moved an energy of adsorption by up to 0.03 eV (1.5%), a wider cell (where the site was the same) by 0.02 eV (0.8%), and more held layers by 0.02 eV (0.9%), where the percentages are of those energies' mean size. ", "method": "Plane-wave PAW DFT. rev-vdW-DF2 made the structures and vibrations, from starts that learned potentials proposed, and r²SCAN+rVV10, optB88-vdW and RPBE are single points on those structures. optB88-vdW is close kin to rev-vdW-DF2, so their agreement shows little, and RPBE has no dispersion, so it binds large fragments too weakly. A star marks what is adsorbed. Each fragment is alone in its cell on a clean face, where a film that grows is crowded and rough. Energies are electronic, with no zero-point energy unless they say so. The slab is Mo100, with its lowest 50 atoms held, in a cell of 1.75 nm² by 25 Å, with a dipole correction. Its k-mesh is 2×2 shifted for structures and 3×3 for energies, which are extrapolated from a Gaussian smearing of 0.2 eV. Each energy had a search for lower electronic states. rev-vdW-DF2's also tested for a magnet, and the other methods have spin only where it found one. Free molecules and solids were relaxed in rev-vdW-DF2 too, in cells and meshes of their own, and each method has one cutoff for them and the slab. Atoms count as bonded within 1.22 times the sum of their covalent radii plus 0.1 Å, and hollows of different stacking aren't told apart. Wavenumbers are with the slab held still, so by the reduced mass the stretch of a bond to one of its atoms is too low, by up to about half where that atom is much the lighter.", "search": "The learned potential PET-MAD relaxed 112 starts, which were made by docking it at random sites. It then tried 96 changes to the lowest. Another learned potential relaxed 144 more starts. DFT relaxed 1 of the proposed structures.", "known_errors": ["Against 9 binding energies of H, O and small molecules on Ru, Rh and Ir, derived from measurements, the mean absolute error was 0.33 eV (29% of the mean size) in rev-vdW-DF2, 0.49 (43%) in r²SCAN+rVV10, 0.33 (29%) in optB88-vdW and 0.29 (25%) in RPBE. In rev-vdW-DF2, all of them were too strong. RPBE's error is mostly that of NH₃ and two alkanes, which it binds too weakly or not at all. In rev-vdW-DF2, 7 differences between them of over 0.2 eV (0.61 on average) were 25% off, and 100% had the right sign. So rev-vdW-DF2 missed our pass mark (0.2 eV and 25%, with differences under 50% off and 85% right in sign). Trends between faces are barely tested. No measured case had a halogen, a precursor or a large ligand, or was on Mo or a compound.", "In all 26 whole reactions that were checked against tabulated enthalpies (of metal halides, carbonyls and RuO₄), all four methods put the way from the gaseous precursor to the film too far uphill, by a mean 1.6 to 1.9 eV a molecule (47% to 57% of the mean size). Their spread doesn't show this error, and how it's shared among the steps is unknown.", "A random 75 early fragments were searched again, about three times as hard and from another seed. In rev-vdW-DF2 that found a state over 0.1 eV lower (3% of a mean formation energy) in 6 of them, by at most 0.8 eV. The larger ones among them had had about 50 to 65 starts on PET-MAD, where later ones have 112."], "first_starts_that_became_something_else_on_PET-MAD": {"Mo(PF2)2(PF3)3* + 2 F*": 16, "Mo(PF2)(PF)(PF3)3* + 3 F*": 10, "Mo(PF2)2(PF)(PF3)2* + 4 F*": 10, "Mo(PF2)(PF3)4* + F*": 9, "others": 60}, "outcome": "No minimum was found in which it stays whole. In rev-vdW-DF2 the lowest of its starts relaxed to Mo(PF2)2(PF3)3* + 2 F*.", "run_times": ["a search for a fragment's poses with the learned potential PET-MAD (121 atoms): 1,623 s on 16 vCPUs (AMD EPYC).", "relaxations with a learned potential, and not DFT (121 atoms): 49 s on one shared H100.", "rev-vdW-DF2 relaxation of a slab, 2 runs (100 to 121 atoms): 112 to 1,257 s each on 16 vCPUs (AMD EPYC).", "rev-vdW-DF2 single point on a slab, with a search for lower electronic states, 2 runs (100 atoms): 64 to 610 s each on 16 vCPUs (AMD EPYC).", "r²SCAN+rVV10 single point on a slab, with a search for lower electronic states (100 atoms): 253 s on 16 vCPUs (AMD EPYC).", "optB88-vdW single point on a slab, with a search for lower electronic states (100 atoms): 78 s on 16 vCPUs (AMD EPYC).", "RPBE single point on a slab, with a search for lower electronic states (100 atoms): 63 s on 16 vCPUs (AMD EPYC)."]}